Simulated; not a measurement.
{"formula": "LaMnAl3", "space_group": "Pm-3m", "property": "magnetic moments under pressure", "method": {"name": "r²SCAN, from cells of slightly less and more volume with the shape and atoms relaxed, at 0 K", "program": "dft", "known_error": "In our tests of r²SCAN on three strongly magnetic metals, the net moment's fall with pressure was within 12% of the measured one in two of them, but three times too small in YFe₂, and in 29 crystals whose d ln m/d ln V was 1 or more, another meta-GGA found no magnetic order in half, and typically differed by a factor of two in the rest."}, "notes": ["The remaining notes are on the crystal's structure and ground state.", "r²SCAN can give a metal moments that are too large, or that the real one lacks, and can choose the wrong order."], "structure": {"cell": {"a": 4.659}, "sites": [["La", "1a", 0, 0, 0], ["Mn", "1b", 0.5, 0.5, 0.5], ["Al", "3c", 0, 0.5, 0.5]], "relaxed_in": "r²SCAN", "starting_structure": "a calculated one from the Alexandria database"}, "values": {"log_moment_slope_with_log_volume": 3.47, "hydrostatic_bulk_modulus_GPa": 65.7}, "ground_state": {"method": "r²SCAN", "program": "dft", "energy_above_hull_meV_per_atom": 147, "magnetic_order": "antiferromagnetic"}, "notes_on_the_results": {"notes": ["With 2% less and more volume (steps of 0.02 in ln V), and the shape and atoms relaxed, in the same magnetic order, the pressure changes by +1.36 and −1.27 GPa, which is a bulk modulus of 65.7 GPa.", "The integral of the spin density's size, which is 0.51 μB per atom, changes by −7.32% when squeezed and by +6.56% when stretched, so d ln m/d ln V is 3.47."]}, "run_times": {"this_property": ["r²SCAN relaxation in a fixed cell, 3 runs (10 atoms, 432 k-points, spin-polarised, 1 step): 6 to 10 s each on 16 vCPUs (Intel Xeon), summing to 26 s."]}}